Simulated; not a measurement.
{"formula": "CaSn3", "space_group": "P4mm", "property": "orbital make-up of the electronic states", "method": {"name": "r²SCAN, with Löwdin's projections of the states", "program": "our DFT code", "known_error": "In our tests on 61 crystals, our DFT code and VASP agreed within 0.05 eV on a centre and 1 point on a share nine times in ten, but another choice of orbitals often changes a share by 10 to 60% of itself, and typically moves a centre by 0.1 eV, or by 0.3 for an early metal's d and 0.7 for a metal's p."}, "notes": ["Our DFT code projects the states on free atoms' orbitals, made orthogonal by Löwdin's method, and our own script averages over energy, so counts and shares are approximate.", "A shell's centre is the mean energy of the middle 80% of its filled states, over all its element's atoms, and its marks are the means around their 10% and 90% points. Its count includes its share of the bonds, so a formally empty shell has one too.", "Energies are from the Fermi level, and states are counted down to −17 eV. A shell may have gaps between its marks, so its centre is a mean and needn't be a level. Weight in a distant band can pull a mark far out, and the centre too.", "Densities of states are of both spins, and are converged to about 5%, except beside narrow peaks and in dips. Those at the Fermi level are averaged over about 0.1 eV, so beside a steep edge they take in its tail.", "The rest of the states lies in shells that aren't named, such as most elements' outer s, or in no orbital, as between the atoms. Most metals' empty p shells aren't projected on, so their neighbours' counts and shares take in part of that weight.", "The empty d shell of Ca is projected on for the shares, and not for the counts.", "The d shell of Ca is wide enough to take in part of the neighbours' states, so its weight at the Fermi level can be too high.", "These states are calculated without spin–orbit coupling, which would split Sn 5p.", "The remaining notes are on the crystal's structure and ground state.", "r²SCAN puts grey tin, the reference for Sn, about 0.1 eV per atom too far below white tin, the metal (against the real difference in Mehl et al., arXiv:2010.07168). So a metal's formation energy can be about 0.1 eV too high for each Sn atom, as our fit to measured intermetallics also finds, with a wide scatter. That changes its energy above the hull only where elemental Sn is a competing phase."], "structure": {"cell": {"a": 4.719, "c": 4.838}, "sites": [["Ca", "1a", 0, 0, 0], ["Sn", "1b", 0.5, 0.5, 0.0661], ["Sn", "2c", 0.5, 0, 0.5096]], "relaxed_in": "r²SCAN", "starting_structure": "a calculated one from the Open Quantum Materials Database"}, "values": {"filled_shells": {"Sn 5s": {"electrons_per_atom": 1.7, "centre_eV": -6.96, "lower_mark_eV": -9.9, "upper_mark_eV": -2.2}, "Sn 5p": {"electrons_per_atom": 2.7, "centre_eV": -2.95, "lower_mark_eV": -7.7, "upper_mark_eV": -0.8}}, "states_at_the_fermi_level_per_eV_per_atom": 0.22, "mean_states_per_eV_per_atom_in_ranges_from_the_fermi_level": {"−1.5 to 0 eV": 0.44, "−0.3 to 0 eV": 0.14, "0 to 0.3 eV": 0.34, "0 to 1.5 eV": 0.5}, "shares_at_the_fermi_level_percent": {"Sn 5p": 69, "Ca 3d": 20, "Sn 5s": 6, "the rest": 5}, "states_at_the_fermi_level_per_eV_per_atom_of_its_element": {"Ca 3d": 0.17, "Sn 5s": 0.019, "Sn 5p": 0.2}}, "ground_state": {"method": "r²SCAN", "program": "our DFT code", "energy_above_hull_meV_per_atom": 49, "magnetic_order": "none"}, "notes_on_the_results": {"notes": ["Within 1.5 eV of the Fermi level the density of states, per eV and atom and averaged over about 0.1 eV, is highest (0.74) at +0.50 eV. It stays above half of that from +0.18 to +0.72 eV. Within 1.5 eV of the Fermi level it is lowest (0.13) at −0.15 eV."]}, "run_times": {"this_property": ["Our DFT code, r²SCAN single point with density of states, 2 runs (4 atoms, 8×8×8 k-mesh, 14×14×14 k-mesh for the density of states): 69 s each on 4 vCPUs (Intel Xeon).", "Of these, the runs added for the analysis of the shells (methods run: r²SCAN) used 4.6 vCPU-minutes.", "Of these, the runs added for the analysis of the Fermi level (methods run: r²SCAN) used 4.6 vCPU-minutes.", "A calculation may also rest on runs that weren't added for it."]}}